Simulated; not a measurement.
{"fragment": "N(CH3)2", "formula": "C2H6N", "face": "NbSi₂(10-12)", "about": "Part of a network of reactions for the thermal atomic layer deposition of NbSi2 on itself. The slab was cut from the crystal at rev-vdW-DF2's lattice (a = 4.810, c = 6.607 Å), and is 7.6 Å thick, with its lowest 52% of atoms held and Si outermost. In rev-vdW-DF2 it had the lowest surface energy, by only 1 to 3%, of 24 endings of 6 low-index faces that aren't polar, each in its smallest cell, at chemical potentials midway between those of the film's equilibria with its two neighbouring solids. In rev-vdW-DF2's tests of this slab with Cl, CO and an adatom, a finer k-mesh than the energies' moved an energy of adsorption by up to 0.006 eV (0.5%), a wider cell (where the site was the same) by 0.01 eV (1.0%), and more held layers by 0.03 eV (2.5%), where the percentages are of those energies' mean size.", "method": "Plane-wave PAW DFT. rev-vdW-DF2 made the structures and vibrations, from starts that learned potentials proposed, and r²SCAN+rVV10, optB88-vdW and RPBE are single points on those structures. optB88-vdW is close kin to rev-vdW-DF2, so their agreement shows little, and RPBE has no dispersion, so it binds large fragments too weakly. A star marks what is adsorbed. Each fragment is alone in its cell on a clean face, where a film that grows is crowded and rough. Energies are electronic, with no zero-point energy unless they say so. The slab is Nb27Si60, with its lowest 45 atoms held, in a cell of 1.53 nm² by 25 Å, with a dipole correction. Its k-mesh is 2×2 shifted for structures and 3×3 shifted for energies, which are extrapolated from a Gaussian smearing of 0.2 eV. Each energy had a search for lower electronic states. rev-vdW-DF2's also tested for a magnet, and the other methods have spin only where it found one. Free molecules and solids were relaxed in rev-vdW-DF2 too, in cells and meshes of their own, and each method has one cutoff for them and the slab. Atoms count as bonded within 1.22 times the sum of their covalent radii plus 0.1 Å, and hollows of different stacking aren't told apart. Wavenumbers are with the slab held still, so by the reduced mass the stretch of a bond to one of its atoms is too low, by up to about half where that atom is much the lighter.", "search": "The learned potential PET-MAD relaxed 112 starts, which were made by docking it at random sites. It then tried 64 changes to the lowest. Another learned potential relaxed 144 more starts. DFT relaxed 4 of the proposed structures.", "known_errors": ["Against 9 binding energies of H, O and small molecules on Ru, Rh and Ir, derived from measurements, the mean absolute error was 0.33 eV (29% of the mean size) in rev-vdW-DF2, 0.49 (43%) in r²SCAN+rVV10, 0.33 (29%) in optB88-vdW and 0.29 (25%) in RPBE. In rev-vdW-DF2, all of them were too strong. RPBE's error is mostly that of NH₃ and two alkanes, which it binds too weakly or not at all. In rev-vdW-DF2, 7 differences between them of over 0.2 eV (0.61 on average) were 25% off, and 100% had the right sign. So rev-vdW-DF2 missed our pass mark (0.2 eV and 25%, with differences under 50% off and 85% right in sign). Trends between faces are barely tested. No measured case had a halogen, a precursor or a large ligand, or was on Mo or a compound.", "A random 75 early fragments were searched again, about three times as hard and from another seed. In rev-vdW-DF2 that found a state over 0.1 eV lower (3% of a mean formation energy) in 6 of them, by at most 0.8 eV. The larger ones among them had had about 50 to 65 starts on PET-MAD, where later ones have 112."], "first_starts_that_became_something_else_on_PET-MAD": {"CH3NCH2* + H*": 6}, "formation_energy_eV": {"reaction": "2 CH4(g) + NH3(g) → N(CH3)2* + 2.5 H2(g)", "rev-vdW-DF2": 0.54, "r²SCAN+rVV10": 0.69, "optB88-vdW": 0.5, "RPBE": 1.75, "range": "1.25 eV, 144% of their mean size (0.19 eV without RPBE)", "signs": "agree"}, "in_rev-vdW-DF2": {"bonded": "N to 1 Nb and 1 Si", "bonds_to_the_slab_Å": {"N5–Si(s)": [1.83], "N5–Nb(s)": [2.37]}, "own_bonds_Å": {"C1–H2": 1.1, "C1–H3": 1.1, "C1–H4": 1.1, "C1–N5": 1.49, "N5–C6": 1.48, "C6–H7": 1.1, "C6–H8": 1.1, "C6–H9": 1.1}, "bader_charge_e": -0.72, "bader_charges_e": {"C1": 0.29, "H2": 0.01, "H3": 0.02, "H4": 0.02, "N5": -1.39, "C6": 0.3, "H7": 0.01, "H8": 0.02, "H9": 0.01}, "work_function_eV": {"clean": 4.98, "with_it": 4.46}, "d_band_centre_of_the_bonded_atoms_when_clean_eV": 0.64, "largest_move_of_a_slab_atom_Å": 0.17, "wavenumbers_cm-1": "106 146 176 245 270 276 299 429 506 894 1005 1075 1093 1127 1202 1382 1409 1410 1426 1432 1443 2904 2909 2975 2979 3007 3022", "poses_and_their_eV_above_it_on_the_structures_mesh": [["N to 1 Nb and 1 Si", 0.0], ["N to 1 Nb and 1 Si", 0.17], ["N to 1 Nb and 1 Si", 0.41]], "structure_Å": "C1 0.00 0.00 2.16; H2 -0.77 -0.23 2.92; H3 0.23 -0.92 1.61; H4 0.91 0.35 2.66; N5 -0.50 1.06 1.25; C6 -0.93 2.21 2.08; H7 -1.70 1.89 2.80; H8 -0.05 2.59 2.63; H9 -1.33 3.01 1.46; Nb(s) 0.77 1.60 -0.68; Si(s) -1.64 0.37 -0.02"}, "run_times": ["a search for a fragment's poses with the learned potential PET-MAD (96 atoms): 576 s on 16 vCPUs (AMD EPYC).", "relaxations with a learned potential, and not DFT (96 atoms): 15 s on one shared H100.", "rev-vdW-DF2 relaxation of a slab, 5 runs (87 to 96 atoms): 33 to 342 s each on 16 vCPUs (AMD EPYC, Intel Xeon).", "rev-vdW-DF2 single point on a slab, with a search for lower electronic states, 3 runs (87 to 96 atoms): 16 to 254 s each on 16 vCPUs (AMD EPYC).", "r²SCAN+rVV10 single point on a slab, with a search for lower electronic states, 2 runs (87 to 96 atoms): 89 to 116 s each on 16 vCPUs (AMD EPYC).", "optB88-vdW single point on a slab, with a search for lower electronic states, 2 runs (87 to 96 atoms): 48 to 152 s each on 16 vCPUs (AMD EPYC, Intel Xeon).", "RPBE single point on a slab, with a search for lower electronic states, 2 runs (87 to 96 atoms): 24 to 36 s each on 16 vCPUs (AMD EPYC).", "rev-vdW-DF2 force constants of an adsorbate by finite differences in the DFT code, 2 runs (96 atoms): 392 to 398 s each on 16 vCPUs (AMD EPYC)."]}